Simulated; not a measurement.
{"formula": "VI2", "space_group": "P-3m1", "property": "magnetic ground state among collinear orders", "method": {"name": "r²SCAN+U+rVV10 (U = 1 eV on V)", "program": "dft", "known_error": "On oxides and halides with a U in our tests, it told rightly whether a magnet has a net moment or is an antiferromagnet in 158 of 184, missed measured ordered moments by 0.3 μB on average, and gave an order to 10 of 11 that really have none. Its competing phases and elements may have used one too. Put on one zero, their energies agreed within 0.13 meV per atom in nine of ten, but about one magnetic run in fifty ended in another state."}, "notes": ["The moments are spins alone, and a site's is that within a sphere whose radius is about 0.4 of its atom's shortest bond.", "The values with spin–orbit coupling rest on a further run, with no atom moved and the spins started along c. All the others leave it out.", "In our tests on five chlorides and bromides, the gap in r²SCAN with a U was up to 1.5 eV too narrow."], "caution": "Some of these results are doubtful; see the notes after them.", "structure": {"cell": {"a": 4.085, "c": 6.762}, "sites": [["V", "1a", 0, 0, 0], ["I", "2d", "1/3", "2/3", 0.2397]], "relaxed_in": "r²SCAN+U+rVV10 (U = 1 eV on V)", "starting_structure": "a calculated one from the Materials Project"}, "values": {"magnetic_order": "antiferromagnetic", "kind_of_order_is_decided_in_this_method": false, "net_moment_μB_per_formula_unit": 0.0, "site_moments_μB": {"V": [2.69, -2.69], "I": 0.0}, "with_spin_orbit": {"sizes_of_spin_moments_μB": {"V": 2.69}}, "without_it_on_the_same_k_points": {"sizes_of_spin_moments_μB": {"V": 2.69}}, "list_of_orders": [{"order": "parallel spins", "energy_meV_per_magnetic_atom": 0}, {"order": "spins opposed in none of the V–V pairs at 4.10 Å, all at 6.73 Å and none at 7.10 Å", "energy_meV_per_magnetic_atom": 0.2}, {"order": "the ground state's order (spins opposed in 1/3 of the V–V pairs at 4.10 Å, all at 6.73 Å and 2/3 at 7.10 Å)", "energy_meV_per_magnetic_atom": 1.5}, {"order": "spins opposed in 2/3 of the V–V pairs at 4.10 Å, all at 6.73 Å and 1/3 at 7.10 Å", "energy_meV_per_magnetic_atom": 4.4}]}, "ground_state": {"method": "r²SCAN+U+rVV10", "program": "dft", "energy_above_hull_meV_per_atom": 0}, "notes_on_the_results": {"notes": ["The lowest orders lie so close that the rougher and the final runs rank them differently, so the kind of order isn't decided.", "By their coarse meshes of k-points, the list's energies can be several meV off.", "Spins are opposed in 1/3 of the V–V pairs at 4.08 Å. The spins form (012) layers 2.4 Å apart, two up and two down.", "This is the lowest state found from eight collinear starts. The list's distances and energies, per V, are from rougher runs with fewer k-points, on the structure relaxed from parallel spins. With the two compared states relaxed and with the full k-points, this state lies 1.2 meV per V below parallel spins. The list leaves out further states, from +4.8 up.", "In its magnetic order, a distortion strains the crystal by up to 0.5% and shifts atoms by up to 0.02 Å, which is averaged out in the structure that is given."]}}